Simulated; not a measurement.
{"formula": "MgZrIr2", "space_group": "Fm-3m", "property": "Mössbauer parameters", "of": {"nucleus": "193Ir"}, "method": {"name": "r²SCAN", "program": "dft", "known_error": "In our tests its isomer shifts missed 7 measured ones by 0.12 mm/s on average, of a range of 2.5, but none was in an alloy."}, "notes": ["The parameters are for atoms at rest. They are calculated with harder PAW data than usual. Velocities are for the γ ray of 73 keV.", "The isomer shift is against Ir metal, from the density at the nucleus by a straight line that is fitted to the measured shifts of 7 sites. So few sites make the known error itself unsure, and five of them are complex ions, which we calculated in salts of our own choice.", "The values leave out spin–orbit coupling."], "values": {"sites": {"Ir": {"isomer_shift_mm_per_s": 0.53, "quadrupole_splitting_mm_per_s": 0}}}, "structure": {"cell": {"a": 6.384}, "sites": [["Mg", "4a", 0, 0, 0], ["Zr", "4b", 0.5, 0.5, 0.5], ["Ir", "8c", 0.25, 0.25, 0.25]], "relaxed_in": "r²SCAN", "starting_structure": "a calculated one from the Open Quantum Materials Database"}, "ground_state": {"method": "r²SCAN", "program": "dft", "energy_above_hull_meV_per_atom": 0, "magnetic_order": "none"}, "notes_on_the_results": {"notes": ["By Löwdin's projections, Ir's d orbitals hold 8.21 electrons. These counts move charge from anions to cations, so they compare only between sites with like neighbours, and to about 0.03 electron."]}, "run_times": {"this_property": ["r²SCAN single point with electric field gradients, 2 runs (4 atoms, 800 eV cutoff): 24 s (18×18×18 k-mesh) and 54 s (25×25×25 k-mesh) on 4 vCPUs (AMD EPYC).", "r²SCAN single point (4 atoms, 15×15×15 k-mesh): 9 s on 4 vCPUs (AMD EPYC).", "Together these used 5.8 vCPU-minutes."]}}